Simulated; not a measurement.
{"formula": "NdPd3S4", "space_group": "Pm-3n", "property": "shifts of the vibrations at Γ with pressure", "method": {"name": "harmonic modes at Γ, from force constants by perturbation theory in r²SCAN, in cells with 2% less and more volume, with the shape and atoms relaxed", "program": "Our DFT code, with our own scripts for the modes and their slopes", "known_error": "In our only test on a metal, Sb, the slope was nearly twice the measured one, while in 14 insulators without moments, half of 62 measured slopes, all under 10 cm⁻¹ per GPa, were met within 0.4."}, "notes": ["A Grüneisen parameter is −d ln ν/d ln V, and a slope is that times the frequency over the bulk modulus, both at zero pressure and 0 K.", "In our tests, two codes' Grüneisen parameters differed by up to 0.15 for lines above 170 cm⁻¹, and mostly by up to 0.4 for those from 90 to 150, and none under 90 was compared. For a line near 90 cm⁻¹ that pressure softens fast, they were −5.9 and −4.4.", "In our tests on 20 non-magnetic metals in r²SCAN, 1.5 times the k-points along each axis changed the highest line's Grüneisen parameter by 3% or less in 18, and by 10 and 14% in the other two.", "The k-points can move a metal's low modes far: in our tests a denser mesh raised one by half in one metal, and made a large imaginary one real in another.", "Our tests of these vibrations against measurement had no crystal with a partly filled 4f shell in the core.", "The remaining notes are on the crystal's structure and ground state.", "Nd is calculated as trivalent, with its 4f electrons held in the core, so their moment and levels are left out. Its PAW file is pslibrary's, regenerated with an added f projector that was set by agreement with VASP."], "caution": "Some of these results are doubtful; see the notes after them.", "structure": {"cell": {"a": 6.735}, "sites": [["Nd", "2a", 0, 0, 0], ["Pd", "6c", 0.25, 0, 0.5], ["S", "8e", 0.25, 0.25, 0.25]], "relaxed_in": "r²SCAN", "starting_structure": "a calculated one from the Materials Project"}, "values": {"highest_mode_slope_cm-1_per_GPa": 5.1, "highest_mode_gruneisen_parameter": 1.64, "least_gruneisen_parameter_of_modes_from_50_cm-1": -1.1, "modes": [{"frequency_cm-1": 52, "symmetry": "A2g", "allowed_in": "neither Raman nor infrared", "gruneisen_parameter": -1.1, "slope_cm-1_per_GPa": -0.5, "kinetic_energy_and_motion": "Pd 100%"}, {"frequency_cm-1": 62, "symmetry": "T1u", "allowed_in": "infrared", "gruneisen_parameter": 0.2, "slope_cm-1_per_GPa": 0.1, "kinetic_energy_and_motion": "Nd 67%, Pd 25%"}, {"frequency_cm-1": 68, "symmetry": "Eg", "allowed_in": "Raman", "gruneisen_parameter": 0.8, "slope_cm-1_per_GPa": 0.5, "kinetic_energy_and_motion": "Pd 98%"}, {"frequency_cm-1": 92, "symmetry": "T1g", "allowed_in": "neither Raman nor infrared", "gruneisen_parameter": 0.2, "slope_cm-1_per_GPa": 0.1, "kinetic_energy_and_motion": "Pd 72%, S 28%"}, {"frequency_cm-1": 108, "symmetry": "T1u", "allowed_in": "infrared", "gruneisen_parameter": 0.0, "slope_cm-1_per_GPa": 0.0, "kinetic_energy_and_motion": "Pd 97%"}, {"frequency_cm-1": 109, "symmetry": "T2u", "allowed_in": "neither Raman nor infrared", "gruneisen_parameter": 2.1, "slope_cm-1_per_GPa": 2.1, "kinetic_energy_and_motion": "Nd 99%"}, {"frequency_cm-1": 133, "symmetry": "T2g", "allowed_in": "Raman", "gruneisen_parameter": 1.9, "slope_cm-1_per_GPa": 2.3, "kinetic_energy_and_motion": "Pd 81%, S 19%"}, {"frequency_cm-1": 169, "symmetry": "T2u", "allowed_in": "neither Raman nor infrared", "gruneisen_parameter": 1.7, "slope_cm-1_per_GPa": 2.6, "kinetic_energy_and_motion": "Pd 97%"}, {"frequency_cm-1": 183, "symmetry": "A2u", "allowed_in": "neither Raman nor infrared", "gruneisen_parameter": 2.51, "slope_cm-1_per_GPa": 4.1, "kinetic_energy_and_motion": "S 100%"}, {"frequency_cm-1": 243, "symmetry": "T1u", "allowed_in": "infrared", "gruneisen_parameter": 1.97, "slope_cm-1_per_GPa": 4.3, "kinetic_energy_and_motion": "S 89%"}, {"frequency_cm-1": 247, "symmetry": "T1g", "allowed_in": "neither Raman nor infrared", "gruneisen_parameter": 1.82, "slope_cm-1_per_GPa": 4.0, "kinetic_energy_and_motion": "S 86%"}, {"frequency_cm-1": 266, "symmetry": "Eu", "allowed_in": "neither Raman nor infrared", "gruneisen_parameter": 1.87, "slope_cm-1_per_GPa": 4.5, "kinetic_energy_and_motion": "S 100%; stretches Pd–S"}, {"frequency_cm-1": 300, "symmetry": "T2g", "allowed_in": "Raman", "gruneisen_parameter": 1.88, "slope_cm-1_per_GPa": 5.0, "kinetic_energy_and_motion": "S 81%, Pd 19%; stretches Pd–S"}, {"frequency_cm-1": 309, "symmetry": "T2u", "allowed_in": "neither Raman nor infrared", "gruneisen_parameter": 1.94, "slope_cm-1_per_GPa": 5.4, "kinetic_energy_and_motion": "S 98%; stretches Pd–S"}, {"frequency_cm-1": 311, "symmetry": "A2g", "allowed_in": "neither Raman nor infrared", "gruneisen_parameter": 1.27, "slope_cm-1_per_GPa": 3.5, "kinetic_energy_and_motion": "S 100%"}, {"frequency_cm-1": 316, "symmetry": "T1g", "allowed_in": "neither Raman nor infrared", "gruneisen_parameter": 1.99, "slope_cm-1_per_GPa": 5.6, "kinetic_energy_and_motion": "S 86%; stretches Pd–S"}, {"frequency_cm-1": 332, "symmetry": "T1u", "allowed_in": "infrared", "gruneisen_parameter": 1.91, "slope_cm-1_per_GPa": 5.7, "kinetic_energy_and_motion": "S 78%, Pd 22%; stretches Pd–S"}, {"frequency_cm-1": 352, "symmetry": "Eg", "allowed_in": "Raman", "gruneisen_parameter": 1.64, "slope_cm-1_per_GPa": 5.1, "kinetic_energy_and_motion": "S 98%; stretches Pd–S"}], "bulk_modulus_GPa": 112}, "ground_state": {"method": "r²SCAN", "program": "our DFT code", "energy_above_hull_meV_per_atom": 0, "magnetic_order_without_4f_moments": "none"}, "notes_on_the_results": {"notes": ["If it's really a metal, free electrons largely hide the infrared lines.", "A separate calculation of its harmonic spectrum, by frozen waves, found no imaginary mode at its own wavevectors."]}, "run_times": {"this_property": ["Our DFT code, r²SCAN relaxation in a fixed cell, 3 runs (16 atoms, 500 k-points, 1 step): 8 to 13 s each on 16 vCPUs (Intel Xeon), summing to 32 s.", "Our DFT code, r²SCAN DFPT Γ-point phonons with their ground state, 3 runs (16 atoms, 500 k-points): 31 to 39 min each on 16 vCPUs (Intel Xeon), summing to 1.7 h.", "Together these used 28 vCPU-hours."]}}